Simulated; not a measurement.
{"formula": "K2MgHgI6", "space_group": "P1", "property": "Bader charges", "method": {"name": "r²SCAN+rVV10, with Bader's analysis of the density", "program": "our DFT code", "known_error": "In our tests on over 100 crystals, our DFT code's and VASP's mean charges of an element differed by 0.01 e in the median, and by about 0.3 e at most, in perchlorates, where our DFT code's match a calculation with all the electrons."}, "notes": ["Sites are numbered by element in the order of the structure's list, and are given only where an element's atoms differ by 0.05 e or more.", "A Bader charge is not an oxidation state: in a salt it's usually smaller, and in an alloy it also counts how the atoms share the space.", "Our own script averages the atoms' charges, and gives any maximum of the density on a bond between two like atoms of a non-metal or metalloid to those atoms.", "The values leave out spin–orbit coupling.", "The remaining notes are on the crystal's structure and ground state.", "The gap of a halide in r²SCAN+rVV10 is typically 25 to 35% too narrow, by our tests.", "With spin–orbit coupling a gap in r²SCAN+rVV10 is usually too narrow, so it needn't be nearer the real one than the gap without."], "caution": "The crystal's structure or ground state is in some doubt; see the notes after the results.", "values": {"mean_charges_e": {"K": 0.85, "Mg": 1.65, "Hg": 0.42, "I": -0.63}, "charges_of_unlike_sites_e": {"I1": -0.39, "I2": -0.68, "I3": -0.38, "I4": -0.83, "I5": -0.66, "I6": -0.82}, "mean_basin_volumes_Å3": {"K": 23.4, "Mg": 7.2, "Hg": 26.2, "I": 55.1}}, "structure": {"cell": {"a": 6.841, "b": 8.011, "c": 8.786, "alpha": 89.19, "beta": 78.08, "gamma": 65.71}, "sites": [["K", "1a", 0, 0, 0], ["K", "1a", 0.1978, 0.3024, 0.4689], ["Mg", "1a", 0.7442, 0.5688, 0.1496], ["Hg", "1a", 0.3784, 0.4314, 0.7993], ["I", "1a", 0.1804, 0.7263, 0.6414], ["I", "1a", 0.1605, 0.5579, 0.138], ["I", "1a", 0.4859, 0.0685, 0.7471], ["I", "1a", 0.4658, 0.9239, 0.2007], ["I", "1a", 0.7932, 0.4423, 0.8439], ["I", "1a", 0.7394, 0.3032, 0.343]], "relaxed_in": "r²SCAN+rVV10", "starting_structure": "a calculated one from the Alexandria database"}, "ground_state": {"method": "r²SCAN+rVV10", "program": "our DFT code", "energy_above_hull_meV_per_atom": 43, "magnetic_order": "none"}, "notes_on_the_results": {"notes": ["The basins leave out 4% of the cell, where the density is under 0.001 electrons per bohr³.", "The remaining notes are on the crystal's structure and ground state.", "The crystal's relaxation moved far from the starting structure."]}, "run_times": {"this_property": ["Our DFT code, r²SCAN+rVV10 single point with Bader charges (10 atoms, 120 k-points): 44 s on 16 vCPUs (Intel Xeon)."]}}